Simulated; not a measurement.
{"formula": "Ca3Ni4Si4", "space_group": "I-43m", "property": "surface energy and work function", "of": {"face": "(1 0 0)", "terminations": ["3 Ca, with 2 Ni at 0.95 Å beneath it as cut", "2 Ni, with 2 Si at 0.38 Å beneath it as cut"]}, "method": {"name": "r²SCAN on a slab", "program": "dft", "known_error": "In our r²SCAN tests, work functions were 0.2 eV too low on average and up to 0.7 (37 faces of 16 crystals), and five elements' mean surface energies within 21% of measurement; compounds' are untested."}, "notes": ["The slab has no spin, so any moment that Ni would take up at the face is left out.", "The surface stress is rough: in our test on one face of a metal, it went from 0.8 to 1.9 N/m with the mesh and the thickness.", "The slab's two sides differ, so its energy and stress are their means, and any pair of numbers is in the order of the terminations.", "The slab is bare and stoichiometric. A learned potential (PET-OMat) chose its cut and starting positions, from which r²SCAN relaxed it, with its middle held. A reconstruction may have been missed, and no other thickness was tried."], "values": {"mean_surface_energy_J_per_m2": 1.48, "work_function_eV": [2.95, 4.93], "mean_tensile_surface_stress_averaged_over_directions_N_per_m": 0.5, "outer_atoms_move_out_from_slab_middle_A": [{"Ca": {"least": -0.02, "greatest": 0.08}}, {"Ni": -0.38}]}, "structure": {"cell": {"a": 7.15}, "sites": [["Ca", "6b", 0, 0.5, 0.5], ["Ni", "8c", 0.1335, 0.1335, 0.1335], ["Si", "8c", 0.3134, 0.3134, 0.3134]], "relaxed_in": "r²SCAN", "starting_structure": "a calculated one from the Alexandria database", "slab": {"atoms": 33, "thickness_A": 10.7, "surface_cell": {"a": 7.15, "b": 7.15, "gamma": 90.0}}}, "ground_state": {"method": "r²SCAN", "program": "dft", "energy_above_hull_meV_per_atom": 8, "magnetic_order": "none"}, "notes_on_the_results": {"notes": ["The cut breaks 11.7 Ca–Ni (2.95 Å), 11.7 Ca–Si (2.93 Å), 7.8 Ni–Ni (2.70 Å), 7.8 Ni–Si (2.35 Å) and 3.9 Ca–Ca (3.58 Å) bonds per nm², besides 11.7 Ca–Si (3.44 Å) contacts, for the two new faces together.", "Another cut of this face gives 1.36 J/m², as the mean of its two sides."]}, "run_times": {"this_property": ["The learned potential PET-OMat, first guess at the structure, which DFT may not use (11 atoms): 5 s on 4 vCPUs (AMD EPYC).", "The learned potential PET-OMat, screening and relaxations of candidate slabs, 3 runs (at most 112 atoms): from 74 s (1 face) to 3.5 min (7 faces) on 16 vCPUs, summing to 6.1 min.", "r²SCAN relaxation in a fixed cell, 5 runs (cell with vacuum): from 30 s (33 atoms, 36 k-points, 4 steps) to 8.5 min (66 atoms, 18 k-points, 5 steps) on 16 vCPUs, summing to 15 min.", "r²SCAN relaxation in a fixed cell (66 atoms, 24 k-points, cell with vacuum, 5 steps): 8 s on one H100 GPU.", "r²SCAN single point, 8 runs: from 33 s (33 atoms, 81 k-points, cell with vacuum) to 6.3 min (66 atoms, 32 k-points, cell with vacuum) on 16 vCPUs, summing to 18 min.", "r²SCAN single point, 2 runs (11 atoms): 2.0 min (1,053 k-points) and 3.7 min (1,216 k-points) on 4 vCPUs (Intel Xeon).", "r²SCAN single point (22 atoms, 608 k-points): 8 s on one H100 GPU.", "Together these used 11 vCPU-hours and 15 s of an H100.", "These runs were for 6 cuts of its faces together."]}}